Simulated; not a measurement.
{"formula": "CsPbCrCl6", "space_group": "P312", "property": "magnetic ground state among collinear orders", "method": {"name": "r²SCAN+U+rVV10 (U = 1 eV on Cr)", "program": "dft", "known_error": "On oxides and halides with a U in our tests, it told rightly whether a magnet has a net moment or is an antiferromagnet in 158 of 184, missed measured ordered moments by 0.3 μB on average, and gave an order to 10 of 11 that really have none. Its competing phases and elements may have used any of our builds. Put on one zero, their energies agreed within 0.13 meV per atom in nine of ten, but about one magnetic run in fifty ended in another state."}, "notes": ["The moments are spins alone, and a site's is that within a sphere whose radius is about 0.4 of its atom's shortest bond.", "The values with spin–orbit coupling rest on a further run, with no atom moved and the spins started along c. All the others leave it out.", "In our tests on five chlorides and bromides, the gap in r²SCAN with a U was up to 1.5 eV too narrow."], "caution": "Some of these results are doubtful; see the notes after them.", "values": {"magnetic_order": "antiferromagnetic", "kind_of_order_is_decided_in_this_method": true, "net_moment_μB_per_formula_unit": 0.0, "site_moments_μB": {"Cr": [2.74, -2.74]}, "with_spin_orbit": {"sizes_of_spin_moments_μB": {"Cr": 2.74}}, "without_it_on_the_same_k_points": {"sizes_of_spin_moments_μB": {"Cr": 2.74}}, "list_of_orders": [{"order": "the ground state's order (spins opposed in 2/3 of the Cr–Cr pairs at 6.94 Å and all at 7.33 Å)", "energy_meV_per_magnetic_atom": -0.8}, {"order": "spins opposed in 2/3 of the Cr–Cr pairs at 6.94 Å and none at 7.33 Å", "energy_meV_per_magnetic_atom": -0.8}, {"order": "spins opposed in none of the Cr–Cr pairs at 6.94 Å and all at 7.33 Å", "energy_meV_per_magnetic_atom": 0.0}, {"order": "parallel spins", "energy_meV_per_magnetic_atom": 0}]}, "structure": {"cell": {"a": 6.936, "c": 7.329}, "sites": [["Cs", "1a", 0, 0, 0], ["Pb", "1d", "1/3", "2/3", 0.5], ["Cr", "1f", "2/3", "1/3", 0.5], ["Cl", "6l", 0.3938, 0.0552, 0.6909]], "relaxed_in": "r²SCAN+U+rVV10 (U = 1 eV on Cr)", "starting_structure": "a calculated one from the Alexandria database"}, "ground_state": {"method": "r²SCAN+U+rVV10", "program": "dft", "energy_above_hull_meV_per_atom": 86}, "notes_on_the_results": {"notes": ["By their coarse meshes of k-points, the list's energies can be several meV off.", "The lowest orders that were compared lie within 1 meV per magnetic atom of each other, so in this method the crystal would order only below about 10 K, if at all, unless other pairs of spins couple more strongly.", "Spins are opposed in 2/3 of the Cr–Cr pairs at 6.94 Å and in all at 7.33 Å. The spins form alternating (101) layers, 4.6 Å apart. With its spins parallel, the net moment is 3.00 μB per formula unit, which counts the spin outside the spheres too.", "This is the lowest state found from five collinear starts. The list's distances and energies, per Cr, are from rougher runs with fewer k-points, on the structure relaxed from parallel spins. With the full k-points, and relaxed only where that promised a gain, this state lies 0.8 meV per Cr below parallel spins. Relaxing this order promised next to no gain, so its structure is the one to which the parallel start relaxed. The list leaves out the state without moments, which lies at +3243."]}}